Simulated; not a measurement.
{"formula": "FeCo6Ge", "space_group": "P-6m2", "property": "band gap", "method": {"name": "HSE06, without phonons or spin–orbit coupling", "program": "dft", "known_error": "In our tests HSE06 closed several narrow gaps, of up to 0.3 eV, and an optical one of 0.75 eV. A zero can also be false where the real crystal has a lower symmetry."}, "notes": ["The remaining notes are on the crystal's structure and ground state.", "r²SCAN puts the magnetic metals Cr, Fe and Co too low in energy beside many of their compounds, so one that has been made can seem unstable, most of all where that element is among its competing phases.", "r²SCAN can give a metal moments that are too large, or that the real one lacks, and can choose the wrong order."], "structure": {"cell": {"a": 5.008, "c": 4.107}, "sites": [["Fe", "1a", 0, 0, 0], ["Co", "3j", 0.5011, 0.4989, 0], ["Co", "3k", 0.833, 0.167, 0.5], ["Ge", "1d", "1/3", "2/3", 0.5]], "relaxed_in": "r²SCAN", "starting_structure": "a calculated one from the Alexandria database"}, "values": {"band_gap_eV": 0.0}, "ground_state": {"method": "r²SCAN", "program": "dft", "energy_above_hull_meV_per_atom": 158, "band_gap_eV": 0.0, "magnetic_order": "ferromagnetic"}, "notes_on_the_results": {"notes": ["Neither spin has a gap at the Fermi level in HSE06."]}, "run_times": {"this_property": ["HSE06 single point with band energies (8 atoms, 189 k-points, bands at 11 k-points, spin-polarised): 7.0 min on 16 vCPUs (AMD EPYC).", "HSE06 single point, with its SCF unconverged, 2 runs (8 atoms, 189 k-points, spin-polarised): 52 s to 1.7 min each on 16 vCPUs (AMD EPYC).", "Together these used 2.5 vCPU-hours."]}}